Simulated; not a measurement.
{"material": "amorphous Si₆₉Y₃₁ oxynitride with 20% N", "family": "silicate glasses and oxynitrides", "design": {"base": "Si", "second": "Y", "second_percent": 31, "third": null, "third_percent": 0, "fourth": null, "fourth_percent": 0, "nitrogen": 20}, "nominal_atomic_percent": {"N": 12.53, "O": 50.12, "Si": 25.77, "Y": 11.58}, "method": "The learned potential PET-MAD-S 1.6 cooled 6 melts of about 100 atoms (starting temperature 3600 to 4200 K) at 80 to 92 K/ps, with its pressure corrected to DFT's, to 45% of their starting temperature, and then to 300 K in a few ps. r²SCAN+rVV10 then relaxed each glass's atoms and volume at 0 K. Springs kept the hot anions from pairing. So fast a quench leaves more disorder than a real glass has, and the composition may really crystallise or unmix. VASP then calculated the cells in r²SCAN+rVV10 at one k-point, without spin. A cell counts as relaxed if no force is over 0.15 eV/Å. A learned potential proposes how the ions follow a strain or a field, and directions in which it slides are pinned. That can leave one cell's modulus a fifth too high. The moduli are Voigt's averages, an upper bound. Neighbours are counted within 1.32 times the cation's usual distance to its three nearest anions, and their means are over the cations. The mean bond length averages each kind of bond's median. The formation energy is from the elements' crystals and molecules, whose runs had their own cutoff and k-meshes, with no correction. The electrons' responses are plain r²SCAN's. The spectrum is of independent electrons on a finer mesh, with the empty bands raised by HSE06's shift. Tauc's line is fitted where α is 30,000 to 200,000 per cm, and no gap is given where it ends well below the cells' lowest transitions. The index is at 633 nm, from ε∞ in a finite field, with that spectrum's dispersion.", "check_against_measurements": {"summary": "Against measurements on dense films and bulk glasses of oxides and oxynitrides, this method's mean error, and its root-mean-square error in a change, were: density 1% low and 5% (45 cases); Young's modulus 18% low and 21% (29 cases); index 1% high and 3% (34 cases); dielectric constant κ 3% low and 37% (76 cases); Tauc gap 13% low and 23% (31 cases, and 1 with no value). Over amorphous materials of all sorts, they were 1% high and 2% for 50 bond lengths, and 1% high and 13% for 53 coordination numbers. No formation energy or thermal conductivity was compared.", "properties": {"density": {"bar": "met", "least_change_taken_as_resolved": "12%"}, "Young's modulus": {"bar": "missed, with an error in a change of 21% (23% among films), against a bar of 11% and 64% for predicting no change", "least_change_taken_as_resolved": "26%"}, "refractive index": {"bar": "missed, with an error in a change of 4.1% among films, against a bar of 3.5% and 19% for predicting no change", "least_change_taken_as_resolved": "7%"}, "dielectric constant κ": {"bar": "missed, with an error in a change of 37% (45% among films), against a bar of 15% and 90% for predicting no change", "least_change_taken_as_resolved": "57%"}, "Tauc gap": {"bar": "missed, with an error in a change of 23%, against a bar of 9% and 39% for predicting no change", "least_change_taken_as_resolved": "26%"}, "mean bond length": {"bar": "missed, with an error in a change of 2.7% among films, against a bar of 2% and 22% for predicting no change", "least_change_taken_as_resolved": "4%"}, "mean coordination number": {"bar": "missed, with an error in a change of 13% (15% among films), against a bar of 10% and 69% for predicting no change", "least_change_taken_as_resolved": "17%"}}}, "density_g_per_cm3": {"mean": 3.492, "standard_error": 0.013, "cells": 6}, "youngs_modulus_gpa": {"mean": 111.468, "standard_error": 4.225, "cells": 6}, "refractive_index": {"mean": 1.768, "standard_error": 0.006, "cells": 4}, "static_dielectric_constant": {"mean": 9.107, "standard_error": 0.442, "cells": 4}, "tauc_gap_ev": {"mean": 5.489, "standard_error": 0.075, "cells": 4}, "mean_coordination": {"mean": 4.722, "standard_error": 0.023, "cells": 6}, "mean_bond_length_angstrom": {"mean": 1.934, "standard_error": 0.008, "cells": 6}, "formation_energy_ev_per_atom": {"mean": -2.841, "standard_error": 0.015, "cells": 6}, "reuss_lower_bound_on_youngs_modulus_gpa": 103.177, "neighbours": {"N": {"Si": {"number": 2.32, "median_distance_angstrom": 1.711}, "Y": {"number": 1.067, "median_distance_angstrom": 2.44}}, "O": {"Si": {"number": 1.485, "median_distance_angstrom": 1.634}, "Y": {"number": 1.187, "median_distance_angstrom": 2.305}}, "Si": {"N": {"number": 1.13, "median_distance_angstrom": 1.711}, "O": {"number": 2.883, "median_distance_angstrom": 1.634}}, "Y": {"N": {"number": 1.159, "median_distance_angstrom": 2.44}, "O": {"number": 5.145, "median_distance_angstrom": 2.305}}}, "spectrum": {"note": "Near and below the gap it includes the defect states that so fast a quench leaves.", "photon_energy_ev": [4.5, 5.0, 5.5, 6.0, 6.5, 7.0, 7.5, 8.0, 8.5], "epsilon_2": [0.0, 0.001, 0.02, 0.138, 0.437, 0.788, 1.297, 1.849, 2.466]}, "notes_on_the_results": {"remarks": ["HSE06's highest filled and lowest empty levels at Γ, which may be a defect's, lie 4.96, 5.06, 5.06, 5.03 eV apart in the cells. It puts the six levels on each side of the gap 1.04 eV further apart, on average, than r²SCAN does.", "Tauc's line is fitted to the cells' mean r²SCAN spectrum of independent electrons, raised by that much, where α is 30,000 to 200,000 cm⁻¹. α first reaches 10,000 cm⁻¹ at 5.75 eV and 100,000 cm⁻¹ at 6.80 eV.", "The cells' own indices are 1.752, 1.782, 1.764, 1.772, and those cells' mean density is 3.487 g/cm³."]}, "run_times": ["melt and quench on the learned potential PET-MAD-S 1.6 (with VASP's single points, to correct its pressure), 6 runs (99 to 102 atoms): 5,055 to 5,480 s each on 4 vCPUs (AMD EPYC).", "r²SCAN+rVV10 relaxation in VASP, 6 runs (99 to 102 atoms): 273 to 534 s each on 16 vCPUs (AMD EPYC).", "r²SCAN response to a field in VASP, 4 runs (99 to 102 atoms): 972 to 1,541 s each on 16 vCPUs (AMD EPYC, Intel Xeon).", "r²SCAN+rVV10 force constants in VASP, 4 runs (99 to 102 atoms): 553 to 830 s each on 16 vCPUs (AMD EPYC, Intel Xeon).", "r²SCAN+rVV10 elastic constants in VASP, 6 runs (99 to 102 atoms): 615 to 1,005 s each on 16 vCPUs (AMD EPYC, Intel Xeon).", "HSE06 levels in VASP, 4 runs (99 to 102 atoms): 128 to 395 s each on 16 vCPUs (AMD EPYC, Intel Xeon).", "r²SCAN optical spectrum in VASP, 4 runs (99 to 102 atoms): 450 to 710 s each on 16 vCPUs (AMD EPYC, Intel Xeon)."]}